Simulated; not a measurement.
{"formula": "MnInO3", "space_group": "P6_3cm", "property": "Bader charges", "method": {"name": "r²SCAN+U (U = 1.7 eV on Mn), with Bader's analysis of the density", "program": "our DFT code", "known_error": "In our tests on over 100 crystals, our DFT code's and VASP's mean charges of an element differed by 0.01 e in the median, and by about 0.3 e at most, in perchlorates, where our DFT code's match a calculation with all the electrons."}, "notes": ["A Bader charge is not an oxidation state: in a salt it's usually smaller, and in an alloy it also counts how the atoms share the space.", "Our own script averages the atoms' charges, and gives any maximum of the density on a bond between two like atoms of a non-metal or metalloid to those atoms.", "The remaining notes are on the crystal's structure and ground state.", "In our tests on oxides, the gap in r²SCAN with a U missed measured ones by 0.5 eV on average, and was about as often too wide as too narrow.", "r²SCAN+U can choose the wrong magnetic order, or give one to a crystal that really has none."], "values": {"mean_charges_e": {"Mn": 1.8, "In": 2.0, "O": -1.27}, "mean_basin_volumes_Å3": {"Mn": 8.9, "In": 11.4, "O": 12.5}}, "structure": {"cell": {"a": 5.912, "c": 11.477}, "sites": [["Mn", "6c", 0.3347, 0, 0], ["In", "2a", 0, 0, 0.228], ["In", "4b", "1/3", "2/3", 0.2634], ["O", "2a", 0, 0, 0.026], ["O", "4b", "1/3", "2/3", 0.4831], ["O", "6c", 0.3097, 0, 0.8348], ["O", "6c", 0.3591, 0, 0.1646]], "relaxed_in": "r²SCAN+U (U = 1.7 eV on Mn)", "starting_structure": "a calculated one from the Materials Project"}, "ground_state": {"method": "r²SCAN+U", "program": "our DFT code", "energy_above_hull_meV_per_atom": 0, "magnetic_order": "ferrimagnetic"}, "notes_on_the_results": {"notes": ["The remaining notes are on the crystal's structure and ground state.", "The crystal's relaxation began in space group P-3c1 with 30 atoms in the primitive cell, and didn't keep that symmetry."]}, "run_times": {"this_property": ["Our DFT code, r²SCAN+U single point with Bader charges (30 atoms, 192 k-points, spin-polarised): 2.6 min on 16 vCPUs (AMD EPYC)."]}}